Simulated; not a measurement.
{"formula": "K2ZrSi3O9", "space_group": "P6_3/m", "property": "point defect", "of": {"defect": "Zr on K's site"}, "method": {"name": "r²SCAN supercell at one k-point, searched from several starting structures in PBEsol, corrected for its size, and set against HSE06's band edges", "program": "VASP 6.6.1, with our DFT code for the band edges and the permittivity, and pydefect 0.10.1 for the correction"}, "notes": ["Charges from +3 to −3 were calculated, in a supercell of 90 atoms whose images lie 10.2 Å apart. There, at one mean-value k-point, away from Γ, VASP relaxed 33 defect structures with PBEsol, and then, with r²SCAN, the best at each charge that the defect held. A relaxation stops, often at its first step in the second functional, once it is predicted to gain under 4 meV more in the first or 8 meV in the second, and that gain is counted. One that runs out of steps may have up to 50 meV left. The size correction (after Kumagai and Oba) uses a static permittivity of 8.8 to 9.4 by axis.", "Each charge's spin was chosen at a k-point that splits degenerate levels, and in PBEsol unless another came close there, so a higher one may be the true one. Only the nearest neighbours are listed, so longer bonds may be left out.", "The remaining notes are on the crystal's structure and ground state.", "The gap in r²SCAN is typically 20 to 30% too narrow, by our tests."], "caution": "Some of these results are doubtful; see the notes after them.", "values": {"stable_charges": null, "transition_levels": null, "formation_energy_with_fermi_level_at_valence_band_top_eV": null, "formation_energy_with_fermi_level_in_mid_gap_eV": null}, "structure": {"cell": {"a": 6.927, "c": 10.242}, "sites": [["K", "4f", "1/3", "2/3", 0.0547], ["Zr", "2b", 0, 0, 0], ["Si", "6h", 0.3859, 0.1241, 0.25], ["O", "6h", 0.4841, 0.3949, 0.25], ["O", "12i", 0.0161, 0.7611, 0.6167]], "relaxed_in": "r²SCAN", "starting_structure": "a measured one from the Crystallography Open Database"}, "ground_state": {"method": "r²SCAN", "program": "our DFT code", "energy_above_hull_meV_per_atom": 0, "magnetic_order": "none"}, "notes_on_the_results": {"notes": ["The band edges are HSE06's, by our DFT code, 6.7 eV apart. Aligned by the mean electrostatic potential, HSE06's valence-band top lies 0.81 eV below r²SCAN's, and its conduction-band bottom 0.24 eV above r²SCAN's, whose gap is 5.63 eV with the supercell's settings. Unless it is said below, a deep level stays put while those edges move, so its depth changes by that edge's shift.", "The defect's levels aren't settled, since at a charge of −3 the whole cell rearranged. Started from the same rearrangement, the perfect supercell gains nothing that matters in PBEsol, so the rearrangement is the defect's own, and reaches too far for this cell.", "The study goes on without counting those runs of the defect, so none of the numbers below is settled. As the Fermi level rises through the gap, the defect's charge goes from +3 to +2, then +1, then 0, then −1, then −2. (+3/+2) lies 3.21 eV above the valence-band top and 3.47 eV below the conduction-band bottom. (+2/+1) lies 4.52 eV above the valence-band top and 2.16 eV below the conduction-band bottom. (+1/0) lies 5.35 eV above the valence-band top and 1.33 eV below the conduction-band bottom. (0/−1) lies 5.44 eV above the valence-band top and 1.24 eV below the conduction-band bottom. (−1/−2) lies 6.06 eV above the valence-band top and 0.62 eV below the conduction-band bottom.", "At a charge of +3, it has 6 O at 2.19 to 2.25 Å, where K had 9 O at 2.81 to 3.26 Å (of which 3 O are now 3.93 Å away), and lies 0.3 Å off the site, and 6 O atoms have moved 0.8 Å towards the defect's site. At a charge of +2, with one unpaired electron and 95% of the atoms' spin on one Zr, it has 6 O at 2.28 to 2.43 Å, where K had 9 O at 2.81 to 3.26 Å (of which 3 O are now 3.88 Å away), and lies 0.4 Å off the site. At a charge of +1, with two unpaired electrons and 94% of the atoms' spin on one Zr, it has 6 O at 2.36 to 2.64 Å, where K had 9 O at 2.81 to 3.26 Å (of which 3 O are now 3.76 to 3.90 Å away), and lies 0.3 Å off the site. At a charge of 0, with one unpaired electron and 80% of the atoms' spin on one Zr, it has 4 O at 2.02 to 2.31 Å, where K had 9 O at 2.81 to 3.26 Å (of which 5 O are now 3.73 to 4.52 Å away), and lies 1.7 Å off the site, and 2 O atoms have moved 0.8 to 0.9 Å off their sites. At a charge of −1, it has 4 O at 2.03 to 2.44 Å, where K had 9 O at 2.81 to 3.26 Å (of which 5 O are now 3.82 to 4.64 Å away), and lies 1.8 Å off the site, and 2 O atoms have moved 0.9 to 1.0 Å off their sites.", "Formation energy, not settled: 2.12 eV with the Fermi level in mid-gap (−7.76 eV at the valence-band top and 3.46 eV at the conduction-band bottom), under the conditions of growth that favour the defect most, with chemical potentials, counted from the elements at 0 K, of −1.95 eV for Zr and −1.08 eV for K, in equilibrium with solid K₂ZrSi₂O₇ from the Materials Project, solid ZrSi₂ from the Materials Project and solid ZrSiO₄ from the Materials Project. Under the conditions that favour it least, it costs 6.49 eV more. Where the energy is below zero, the defect would form until it had moved the Fermi level.", "At a charge of +3 the defect can capture an electron from the conduction-band bottom, which frees 3.47 eV. Its luminescence isn't settled, since its levels aren't, so these numbers are only for information. The atoms then move, by 3.3 amu^½ Å in mass-weighted distance, and give 1.45 eV to phonons, so the emission peaks at 2.03 eV. Of that relaxation, 0.37 eV is the correction for the cell's size, mostly for the ions' polarisation beyond it. The motion and its forces are only those within the cell. By the forces that set off that motion, the phonons' mean energy is 63 meV, and so the Huang–Rhys factor is 23. That makes the band 0.71 eV wide at half its height in the cold, and 0.78 eV at 300 K. The two states' parabolas cross 0.71 eV up, which is the classical barrier to capture without light. Any error in HSE06's gap passes into these energies.", "At a charge of −3 at least one starting structure didn't settle, or rearranged the whole cell, and is left out. Where Zr has a partly filled d or f shell, its levels are less sure, since r²SCAN misplaces such a shell.", "These further numbers aren't settled. Another state at a charge of −3 isn't counted, since the whole cell rearranged. If it is counted, then by r²SCAN's own states, at +3, +2, +1, 0, −1, −2 and −3, the uncounted state at a charge of −3 misses being stable by 0.50 eV."], "on_the_method": {"known_error": "This sort of defect wasn't checked systematically, but donors' levels deeper than 0.1 eV were 0.4 eV from measured ones on average, and anion vacancies' 0.6 eV; formation energies were 0.5 eV off for Schottky and Frenkel pairs, nearly all in halides, and a like calculation of neutral oxygen vacancies was 0.8 eV off."}}, "run_times": {"this_property": ["Our DFT code, r²SCAN single point (30 atoms, 48 k-points): 14 s on 4 vCPUs (Intel Xeon 6975P-C).", "Our DFT code, HSE06 single point with band energies (30 atoms, 18 k-points, bands at 1 k-point): 97 s on 16 vCPUs (Intel Xeon).", "Our DFT code, r²SCAN single point with band energies (30 atoms, 75 k-points, bands at 4 k-points): 9 s on 16 vCPUs (Intel Xeon).", "Our DFT code, r²SCAN DFPT Γ-point phonons, permittivity and Born charges with their ground state (30 atoms, 48 k-points, further k-points of its own for the field's response): 2.6 min on 16 vCPUs (Intel Xeon).", "pydefect, finite-size charge corrections, 40 runs: 1 to 3 s each on 4 vCPUs, summing to 99 s.", "Its runs, timed or not, include those on the perfect crystal, and any on an element, but not those behind its hull of competing phases."]}}